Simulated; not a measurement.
{"formula": "CdO", "space_group": "P6_3mc", "property": "electronic permittivity and Born charges", "method": {"name": "HSE06 perturbation theory, with the ions held, on the structure from r²SCAN", "program": "dft", "known_error": "In our tests of HSE06 on 19 crystals without moments, the electronic permittivity was typically 2% from the measured one, and at worst 35% too low."}, "notes": ["The indices and the reflectance, at normal incidence, hold well below the gap and above the vibrations, and the polarisability is by Clausius and Mossotti's relation. A single permittivity is a mean over directions, and the single index and the reflectance follow from the mean electronic permittivity. The principal indices are listed lowest first, and the birefringence is their spread.", "Tensors have x along a and y in the plane of a and b, and a Born tensor is that of the atom at its site's listed position, with a row for each direction of the field. An element's sites are numbered in the structure's order.", "The structure's stability wasn't tested in HSE06.", "The remaining notes are on the crystal's structure and ground state.", "The gap of an oxide of Zn, Cd, In or tetravalent Sn in r²SCAN is often half the real one."], "caution": "Some of these results are doubtful; see the notes after them.", "values": {"electronic_permittivity": 4.78, "refractive_index": 2.19, "principal_refractive_indices": [2.178, 2.191, 2.191], "birefringence": 0.013, "reflectance_below_the_gap": 0.139, "electronic_polarisability_Å3_per_formula_unit": 4.34, "electronic_permittivity_tensor": [[4.8, 0, 0], [0, 4.8, 0], [0, 0, 4.74]], "born_charges_e": [{"site": "Cd1", "mean": 2.31, "tensor": [[2.31, 0, 0], [0, 2.31, 0], [0, 0, 2.32]]}, {"site": "Cd2", "mean": 2.31, "tensor": [[2.33, 0, 0], [0, 2.33, 0], [0, 0, 2.25]]}, {"site": "O1", "mean": -2.31}, {"site": "O2", "mean": -2.3, "tensor": [[-2.33, 0, 0], [0, -2.33, 0], [0, 0, -2.26]]}]}, "measured": ["Measured on CdO (Fm-3m): electronic permittivity 5.4.", "Measured on CdO (phase not stated): refractive index 2.49 (298 K, lithium line).", "Measured on CdO (Fm-3m): refractive index 2.55 (at 589 nm)."], "structure": {"cell": {"a": 3.608, "c": 11.568}, "sites": [["Cd", "2a", 0, 0, 0], ["Cd", "2b", "1/3", "2/3", 0.2503], ["O", "2a", 0, 0, 0.1909], ["O", "2b", "1/3", "2/3", 0.4404]], "relaxed_in": "r²SCAN", "starting_structure": "a calculated one from the Alexandria database"}, "ground_state": {"method": "r²SCAN", "program": "dft", "energy_above_hull_meV_per_atom": 87, "magnetic_order": "none"}, "notes_on_the_results": {"notes": ["Where the gap without exact exchange is narrow or closed, as it is here, HSE06's electronic permittivity can be far off.", "The remaining notes are on the crystal's structure and ground state.", "The crystal lies 87 meV per atom above another structure of this formula, a measured one (COD 9006671) in space group Fm-3m."]}, "run_times": {"this_property": ["HSE06 single point (8 atoms, 72 k-points): 12 s on 16 vCPUs (Intel Xeon).", "HSE06 DFPT permittivity and Born charges with their ground state (8 atoms, 72 k-points, 1,944-point k-mesh for the field's response in a reduced basis, 16-point k-mesh for the exact exchange in that response): 7.4 min on 32 vCPUs (AMD EPYC).", "Together these used 4.0 vCPU-hours."]}}